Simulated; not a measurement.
{"formula": "GeSi2O6", "space_group": "C2/c", "property": "Seebeck coefficient against doping and temperature", "of": {"carriers": "electrons"}, "method": {"name": "Boltzmann equation at a constant relaxation time, on HSE06's bands with spin–orbit coupling, as our own script fitted them to its levels and r²SCAN's", "program": "The DFT code and BoltzTraP2 26.3.1"}, "notes": ["BoltzTraP2 interpolated the bands from 167 k-points that symmetry leaves distinct, and misses further points near the edges by about 2 meV.", "Each mass is that of one parabolic band with as many electrons and the same conductivity or Seebeck coefficient.", "The values without an axis are for grains of all orientations side by side. In so low a symmetry the axes are the conductivity's principal ones, which are found anew at each doping and temperature.", "While one sign of carrier conducts, the coefficient depends on how the relaxation time changes with energy, and not on its length. The second set of values has scattering in proportion to the density of states, which in doped crystals missed measurements by more, nearly always falling short, and sometimes had the wrong sign.", "The highest power factor is sought among the dopings of 10¹⁷ to 10²¹ per cm³ that give the coefficient the carriers' own sign, and leave the Fermi level within 0.5 eV of the gap.", "Doping only moves the Fermi level in the static crystal's bands, which is crude at 10²¹ per cm³. Phonon drag and polarons are left out, and whether the crystal can be so doped or so heated isn't calculated.", "The remaining notes are on the crystal's structure and ground state.", "The gap in r²SCAN is typically 20 to 30% too narrow, by our tests."], "caution": "Some of these results are doubtful; see the notes after them.", "structure": {"cell": {"a": 10.458, "b": 10.718, "c": 5.202, "beta": 120.38}, "sites": [["Ge", "4e", 0, 0.2088, 0.25], ["Si", "8f", 0.2117, 0.4201, 0.2928], ["O", "8f", 0.1145, 0.1161, 0.5543], ["O", "8f", 0.1092, 0.297, 0.1539], ["O", "8f", 0.1745, 0.4807, 0.5319]], "relaxed_in": "r²SCAN", "starting_structure": "a calculated one from the Alexandria database"}, "values": {"net_doping_per_cm3": [1e+18, 1e+19, 1e+20, 1e+21], "seebeck_coefficient_microvolt_per_K": {"300 K": [-415, -224, -74, null], "600 K": [-505, -309, -132, null], "900 K": [-558, -361, -176, null]}, "seebeck_coefficient_with_scattering_by_density_of_states_microvolt_per_K": {"300 K": [-366, -180, -49, null], "600 K": [-457, -262, -95, null], "900 K": [-508, -312, -132, null]}, "seebeck_coefficient_by_axis_microvolt_per_K": {"best conducting": {"300 K": [-415, -224, -74, null], "600 K": [-506, -310, -133, null], "900 K": [-560, -362, -177, null]}, "second": {"300 K": [-415, -224, -74, null], "600 K": [-505, -309, -132, null], "900 K": [-558, -361, -175, null]}, "third": {"300 K": [-415, -223, -73, null], "600 K": [-505, -309, -132, null], "900 K": [-558, -360, -175, null]}}, "conductivity_over_relaxation_time_1e18_per_ohm_m_s": {"300 K": [0.051, 0.51, 4.9, null], "600 K": [0.05, 0.5, 4.9, null], "900 K": [0.049, 0.49, 4.8, null]}, "conductivity_over_relaxation_time_by_axis_1e18_per_ohm_m_s": {"best conducting": {"300 K": [0.057, 0.56, 5.5, null], "600 K": [0.055, 0.55, 5.4, null], "900 K": [0.054, 0.54, 5.3, null]}, "second": {"300 K": [0.052, 0.52, 5.0, null], "600 K": [0.051, 0.5, 4.9, null], "900 K": [0.049, 0.49, 4.8, null]}, "third": {"300 K": [0.045, 0.45, 4.3, null], "600 K": [0.044, 0.44, 4.3, null], "900 K": [0.043, 0.43, 4.2, null]}}, "fermi_level_above_the_conduction_band_bottom_eV": {"300 K": [-0.06, 0.01, 0.14, null], "600 K": [-0.17, -0.05, 0.12, null], "900 K": [-0.31, -0.13, 0.09, null]}, "conductivity_mass_in_electron_masses": {"300 K": [0.55, 0.55, 0.57, null], "600 K": [0.56, 0.57, 0.58, null], "900 K": [0.58, 0.58, 0.59, null]}, "seebeck_mass_in_electron_masses": {"300 K": [0.54, 0.54, 0.55, null], "600 K": [0.55, 0.55, 0.55, null], "900 K": [0.55, 0.55, 0.56, null]}, "highest_power_factor_over_relaxation_time_1e10_W_per_m_K2_s": {"300 K": 3.1, "600 K": 8.5, "900 K": 15}, "doping_at_that_power_factor_per_cm3": {"300 K": 4e+19, "600 K": 1e+20, "900 K": 2e+20}, "seebeck_coefficient_at_that_power_factor_microvolt_per_K": {"300 K": -131, "600 K": -135, "900 K": -136}, "gap_of_these_bands_eV": 6.63}, "ground_state": {"method": "r²SCAN", "program": "dft", "energy_above_hull_meV_per_atom": 42, "magnetic_order": "none"}, "notes_on_the_results": {"notes": ["The bands are r²SCAN's, corrected by a fit to HSE06's own levels at 38 k-points. Near the edges the fit misses a point that is left out of it by about 3 meV, on average.", "The bands have a gap of 6.63 eV, against a gap of 5.40 eV in r²SCAN with spin–orbit coupling.", "Within 0.3 eV of their bottom, the conduction bands have minima at Γ (one valley).", "A null Seebeck coefficient at one doping is where the Fermi level would lie over 0.5 eV beyond the gap, which wasn't calculated.", "The remaining notes are on the crystal's structure and ground state.", "The crystal's relaxation moved far from the starting structure."], "on_the_method": {"known_error": "In our only tests with gaps over 1 eV in r²SCAN, on three oxides and TiCoSb, whose gaps reach 2.2 eV, it fell short of all 14 measured coefficients, typically by a third."}}, "run_times": {"this_property": ["r²SCAN+SOC single point with band energies, 5 runs (18 atoms, 45 k-points): from 9 s (bands at 4 k-points) to 55 s (bands at 114 k-points) on 16 vCPUs (AMD EPYC), summing to 2.1 min.", "Gaussian-process model of a hybrid's correction to the bands, 3 runs: 1 to 2 s each on 4 vCPUs (AMD EPYC), summing to 5 s.", "HSE06+SOC single point with band energies, 2 runs (18 atoms, 18 k-points, light settings): 2.0 min (bands at 12 k-points) and 3.3 min (bands at 18 k-points) on 16 vCPUs (AMD EPYC).", "BoltzTraP2, band interpolation and Boltzmann transport (18 atoms, 11 bands, 167 irreducible k-points): 5 s on 4 vCPUs (AMD EPYC).", "BoltzTraP2, band interpolation and search for valleys (18 atoms, 11 bands, 167 irreducible k-points): 3 s on 4 vCPUs (AMD EPYC).", "Together these used 2.0 vCPU-hours."]}}